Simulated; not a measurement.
{"formula": "CaLaPd", "space_group": "I4mm", "property": "core-level shift in X-ray photoemission", "of": {"line": "Ca 2p", "reference": "calcium, in space group 225"}, "method": {"name": "r²SCAN without spin–orbit coupling, with a core electron lifted to the Fermi level on one atom in a supercell of 27 atoms, and the valence electrons relaxed (ΔSCF). Our own script subtracts the reference crystal's result", "program": "VASP 6.6.1", "known_error": "In our tests on 43 lines of metals it missed the measured shifts by 0.3 eV on average, and Pd's and Pt's in intermetallics were about 0.6 too high."}, "notes": ["A positive shift is a higher binding energy than the reference's. The initial-state part is from the level's depth in the ground state, and the screening part is positive where the hole is screened less well than in the reference. Satellites, vibrations and surfaces are left out.", "The level's depth is from the crystal's own cell, and the screening part from two runs of the supercell with the same settings, with the hole and without. There the hole's atom is a species of its own, and the others may have softer PAW files.", "The reference was calculated at its measured structure."], "structure": {"cell": {"a": 3.641, "c": 13.495}, "sites": [["Ca", "2a", 0, 0, 0], ["La", "2a", 0, 0, 0.2552], ["Pd", "2a", 0, 0, 0.6346]], "relaxed_in": "r²SCAN", "starting_structure": "a calculated one from the Alexandria database"}, "values": {"binding_energy_from_the_fermi_level_eV": 345.81, "binding_energy_shift_eV": -0.39, "initial_state_part_eV": -0.59, "screening_part_eV": 0.2, "counted_from": "the Fermi level", "reference_counted_from": "the Fermi level"}, "ground_state": {"method": "r²SCAN", "program": "our DFT code", "energy_above_hull_meV_per_atom": 89, "magnetic_order": "none"}, "run_times": {"this_property": ["VASP, r²SCAN ground state with its core levels, 2 runs: 11 s (1 atom, 17×17×17 k-mesh) and 58 s (3 atoms, 2,352 k-points) on 16 vCPUs.", "VASP, r²SCAN ΔSCF core-level binding energy from a ground state and a core-hole run, 2 runs (27 atoms, 3×3×3 k-mesh): 9.2 to 15 min each on 16 vCPUs (AMD EPYC).", "Together these used 6.8 vCPU-hours.", "Its runs, timed or not, include those on its reference."]}}